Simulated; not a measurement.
{"series": "The residual resistivity of Ru (hcp) with defects, about 25 for each 100 of all the crystal's sites", "what_changes": "the defect", "about": "These values are gathered from the members' own records, and the series may have further members that aren't given here. A pair of members is compared in the methods that have both. The methods disagree on it if two put it in opposite orders, each by more than any stated margin, and it's otherwise too close to tell if one is within that margin. Signs are counted likewise. A percentage is null where the mean size is within the margin. Agreement between methods doesn't show that they're right.", "quantities": [{"quantity": "the residual resistivity, in µΩ·cm", "methods_and_checks": ["The Kubo–Greenwood formula on plane-wave DFT in VASP, with our own extrapolation from an added scattering rate η to none, in three random supercells of about 200 sites, with their atoms at rest after relaxations by a learned potential and then PBEsol. The cells' scatter leaves a value unsure by several per cent or more, in all the methods alike, so close members' order is unsure. We didn't calculate whether a crystal would hold so much disorder. We compared about 680 of our results with about 3 defects for each 100 sites, in PBEsol, with the dilute limit by another method and program, which they needn't match exactly. In hosts with ample carriers, about 530 defects with no spin gave a median of 0.99 times that limit, with four fifths between 0.78 and 1.22 times, and all between 0.3 and 2.5. Another 70 weak scatterers, whose limit is under 5 µΩ·cm, gave 0.8 to 2.3 times, and 34 that were run with spin 0.2 to 1.9. In semimetals and other hosts with few carriers, 46 gave 0.1 to 3.3 times. That leaves out the cases that we call unresolved and ten whose guests lay in another place, and no larger amount was compared. The functionals share these errors, so their spread is no bound on them. This method narrowly passed its lab check on crystals. r²SCAN (or PBEsol, for three with moments) was off by a factor of 1.32 on average, where our limit for passing is 1.35, against the measured residual resistivities of 21 crystals with 2 to 26% of vacancies or solutes. It gave 0.6 to 1.3 times the measured value, but 3.5 times for one nitride whose perfect crystal is unstable. It put in the right order all ten pairs that differ only in amount, and whose measured values differ by over 20%. None had interstitials or exchanged atoms, and none was of NiAl, TiN, Ru, Mo, Rh or Ir."], "members": [{"member": "Ir on sites of Ru", "note": "In r²SCAN, PBEsol and LDA a higher range of η moves the value by over 20%. Spin–orbit coupling, which these values lack, raised the resistivity of a lone defect of their sort by 36% in our other runs.", "r²SCAN": 3.8, "PBEsol": 3.8, "LDA": 3.7}, {"member": "Re on sites of Ru", "r²SCAN": 13.3, "PBEsol": 12.8, "LDA": 12.7}, {"member": "Rh on sites of Ru", "r²SCAN": 10.1, "PBEsol": 10.5, "LDA": 10.1}], "agreement": {"margin": 2.0, "all methods": {"on_each_member's_sign": {"agree": 3, "disagree": 0}, "on_each_pair's_order": {"agree": 3, "disagree": 0}}, "PBEsol against r²SCAN": {"on_each_member's_sign": {"agree": 3, "disagree": 0}, "on_each_pair's_order": {"agree": 3, "disagree": 0}, "mean_difference": -0.0333, "mean_absolute_difference_as_percent_of_the_mean_size": 3.3, "mean_absolute_difference_in_changes_between_members_as_percent_of_their_mean_size": 9.5}, "LDA against r²SCAN": {"on_each_member's_sign": {"agree": 3, "disagree": 0}, "on_each_pair's_order": {"agree": 3, "disagree": 0}, "mean_difference": -0.233, "mean_absolute_difference_as_percent_of_the_mean_size": 2.6, "mean_absolute_difference_in_changes_between_members_as_percent_of_their_mean_size": 6.3}}}]}